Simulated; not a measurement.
{"conductor": "TaAs (TaAs type)", "space_group": "I4_1md (109)", "shape": "a free-standing wire along [100]", "atoms_in_the_bare_cut's_repeat": "Ta12As12", "nominal_diameter_nm_at_r²SCAN's_lattice": 1.24, "series": ["The wires of TaAs (TaAs type) along [100]", "Conductors' bare wires of about 1.25 nm in diameter"], "about": "The ballistic conductance counts the channels that are open along the current, with the atoms at rest. It's the most that this perfect periodic structure could pass, with ideal contacts, and isn't a resistivity: a real line conducts far less once it's longer than a mean free path, and roughness can scatter its surface's states most.", "method": "Plane-wave PAW DFT in VASP, in r²SCAN, PBEsol and RPBE, at 450 eV, with the datasets As and Ta_pv, about 11 Å of vacuum and no dipole correction. The structure is r²SCAN's, and in PBEsol and RPBE it's scaled evenly to that method's own bulk volume, without being relaxed again. The self-consistent run, which gives the work function, has a Gaussian smearing of 0.06 eV, and k-points that span 60 Å or more. In its fixed potential we took the bands and their slopes at 69 k-points in r²SCAN, on a mesh that is 3 times as fine near the Fermi level. Our own script then continued each level linearly across its cell of that mesh, found the chemical potential at 300 K, and averaged the number of open channels over the electrons' energies. The bulk's values are calculated likewise, along the same direction, with our tests' finer mesh and shorter step, which may still leave them a few per cent too high. The nominal diameter and cross-section are those of a cylinder that holds the conductor's atoms at the bulk's mean volume for an atom. The excess energy is at 0 K, over as much of the bulk crystal as its atoms make. 1 fΩ m² is 10⁻¹⁵ Ω m², and one quantum is 77.5 µS.", "structure_found_by": "Of the round cuts of about this diameter through the crystal, we took the one that breaks the fewest bonds for its girth and keeps near the formula, by a count of bonds and not by DFT. It keeps r²SCAN's bulk lattice along its axis, in the shortest repeat. PBEsol relaxed all its atoms, both as cut and from a shaken start with no symmetry. The shaken one ended no lower, to within 8 meV, so r²SCAN then relaxed the other. Longer repeats and other packings weren't searched, so it needn't be the lowest form, and a real wire might reconstruct or break up. r²SCAN's relaxation has 0.1 eV of smearing, and k-points that span 40 Å or more. With those it also tried a start with parallel moments and one with mixed signs. The cell is 0.025 eV lower with moments, so it was relaxed again with them. r²SCAN's final run at that structure had a largest moment of 0.30 μB and a conductance along [100] of 0.104 per fΩ m². Another start ended in a different state, 2.9 meV lower, with a largest moment of 0.30 μB. We then relaxed the wire once more from that start, with k-points that span 150 Å and the final run's smearing, and with each stage taking the last one's density. On those k-points it ended 3 meV below the earlier structure, which wasn't relaxed again, and on the final run's it lay 4 meV below the first state. The results are all at this last structure, where the other methods start from its moments, and take a start from larger ones only if it ends over 3 meV lower. Another magnetic order may be lower still.", "tests": "Our sums gave free electrons' exact conductance within 1% in one, two and three dimensions, but they can miscount at a node or a small gap, usually upwards, unless the mesh there is very fine. Several metals' bulk conductances are within about 1% of those that a second code, our DFT code, gave by another method, and CoSi's and CuAl2's within 3%. A finer mesh moved most tested bulks' by at most about 1%. In six wires, of Cu, Ru, Mo, NiAl, CoSi and NbAs, a cutoff of 600 eV, 5 Å more vacuum or denser k-points in the self-consistent run moved r²SCAN's conductance by at most 1.3%, its excess energy by 0.2% and its work function by 0.09 eV (2%). Two other settings matter more. ", "lab_check": "The conductance hasn't been checked against measurements. The work functions missed our check, on 24 clean faces of ten elements, in films of 1.5 nm or more, against Derry, Kern and Worth's recommended values (as arXiv:1902.07811 quotes them). On average r²SCAN's were 0.28 eV (5.9%) off, PBEsol's 0.20 eV (4.2%) and RPBE's 0.41 eV (8.7%), mostly too low, where our mark was 5%. Their changes between faces were 38 to 43% off, against a mark of 35%, though about 89% had the right sign.", "doubts": ["Some of these results are doubtful; see the notes after them."], "results": {"r²SCAN": {"ballistic_conductance_along": {"[100]": {"in_quanta_of_2e2_over_h": 2.14, "per_area_of_the_cross_section_per_fOhm_m2": 0.137, "the_bulk's_per_fOhm_m2": 0.0381, "over_the_bulk's": 3.6, "quanta_with_the_chemical_potential_shifted_by_eV": {"-0.2": 3.4, "-0.1": 3.11, "+0.1": 2.69, "+0.2": 3.26}, "percent_in_the_up_spin": 46, "conductivity_over_the_bulk's_if_all_states_had_one_lifetime": 1.25}}, "density_of_states_at_the_chemical_potential_per_eV_and_atom_of_the_conductor": 0.284, "the_bulk's_density_of_states": 0.0314, "work_function_eV": 4.31, "excess_energy_eV_per_atom": 0.683, "excess_energy_per_nominal_surface_J_m2": 1.96, "moments_in_the_atoms'_spheres_muB": {"least": -0.02, "most": 0.3, "sum": 0.77}}, "PBEsol": {"lengths_scaled_by": 0.994, "ballistic_conductance_along": {"[100]": {"in_quanta_of_2e2_over_h": 2.65, "per_area_of_the_cross_section_per_fOhm_m2": 0.172, "the_bulk's_per_fOhm_m2": 0.0376, "over_the_bulk's": 4.57, "quanta_with_the_chemical_potential_shifted_by_eV": {"-0.2": 1.7, "-0.1": 2.09, "+0.1": 3.08, "+0.2": 4.38}, "percent_in_the_up_spin": 55, "conductivity_over_the_bulk's_if_all_states_had_one_lifetime": 0.892}}, "density_of_states_at_the_chemical_potential_per_eV_and_atom_of_the_conductor": 0.712, "the_bulk's_density_of_states": 0.0321, "work_function_eV": 4.32, "excess_energy_eV_per_atom": 0.745, "excess_energy_per_nominal_surface_J_m2": 2.16, "moments_in_the_atoms'_spheres_muB": {"least": 0.0, "most": 0.14, "sum": 0.4}}, "RPBE": {"lengths_scaled_by": 1.0099, "ballistic_conductance_along": {"[100]": {"in_quanta_of_2e2_over_h": 2.23, "per_area_of_the_cross_section_per_fOhm_m2": 0.14, "the_bulk's_per_fOhm_m2": 0.0378, "over_the_bulk's": 3.71, "quanta_with_the_chemical_potential_shifted_by_eV": {"-0.2": 2.22, "-0.1": 2.42, "+0.1": 2.95, "+0.2": 4.01}, "percent_in_the_up_spin": 60, "conductivity_over_the_bulk's_if_all_states_had_one_lifetime": 0.946}}, "density_of_states_at_the_chemical_potential_per_eV_and_atom_of_the_conductor": 0.506, "the_bulk's_density_of_states": 0.0355, "work_function_eV": 4.15, "excess_energy_eV_per_atom": 0.57, "excess_energy_per_nominal_surface_J_m2": 1.6, "moments_in_the_atoms'_spheres_muB": {"least": -0.01, "most": 0.23, "sum": 0.6}}, "PBEsol+SOC": {"no_result": "It's magnetic in PBEsol, and we added spin–orbit coupling only where there are no moments."}}, "agreement_on_the_conductance_per_area": {"[100]": {"range_across_methods_as_percent_of_their_mean": 23, "it_is": "above the bulk's in every method"}}, "inside_the_wire": {"about": "In r²SCAN. The shares of the conductance along [100] weigh each state by its projections on the atoms' spheres, which favour d orbitals.", "a_bond_joins_atoms_of_the_ideal_cut_within_A": 3.13, "percent_of_the_bulk's_bonds_lost": 18, "mean_change_in_a_bond's_length_percent": 3.1, "widest_distance_across_between_nuclei_A": 12.9, "percent_of_atoms_that_lost_a_bond": 50, "percent_of_the_conductance_on_those": 65}, "structure_in_r²SCAN": {"repeat_A": [[3.4446, 0.0, 0.0]], "currents'_directions": {"[100]": [1.0, 0.0, 0.0]}, "atoms_A": [["As", 1.722, 6.553, 9.041], ["Ta", 1.722, 4.844, 11.052], ["Ta", 0.0, 4.912, 7.912], ["As", 0.0, 6.628, 11.923], ["As", 1.722, 3.219, 8.958], ["Ta", 1.722, 8.302, 10.979], ["Ta", 0.0, 8.276, 8.039], ["As", 0.0, 2.936, 12.009], ["As", 1.722, 4.888, 5.816], ["Ta", 1.722, 6.631, 13.88], ["As", 1.723, 10.052, 8.939], ["Ta", 1.722, 1.468, 10.704], ["As", 1.722, 8.759, 5.899], ["Ta", 1.722, 3.877, 13.704], ["Ta", 0.0, 1.462, 7.986], ["As", 0.0, 11.779, 13.0], ["Ta", 0.0, 6.883, 5.72], ["As", 0.0, 5.0, 15.26], ["Ta", 0.0, 2.891, 5.732], ["As", 0.0, 8.394, 14.923], ["As", 1.722, 0.986, 5.88], ["Ta", 1.722, 9.699, 13.447], ["As", 1.722, -0.349, 9.055], ["Ta", 1.722, 11.11, 11.242]], "their_moments_muB": [0.0, 0.02, 0.0, 0.0, 0.0, 0.01, 0.0, -0.01, 0.0, 0.0, 0.01, 0.3, 0.0, 0.0, 0.01, -0.01, 0.09, 0.0, 0.02, 0.0, 0.0, 0.13, -0.02, 0.22]}, "notes_on_the_results": {"doubts": ["An atom moved by 2.0 Å from the ideal cut, so this has partly rebuilt itself, and may no longer have the named faces or the crystal's packing.", "It has moments in r²SCAN, unlike the bulk in these runs. r²SCAN tends to overestimate a metal's moments, so they may be too large or spurious.", "In r²SCAN two starts ended in different states of the spins, and this is the lowest that we found."]}, "run_times": ["r²SCAN relaxation of a bulk crystal, in VASP, 2 runs (4 atoms): 40 to 210 s each on 16 vCPUs (AMD EPYC, Intel Xeon).", "r²SCAN bands of a bulk crystal, in VASP (4 atoms): 4,502 s on 32 vCPUs (Intel Xeon).", "PBEsol relaxation of a bulk crystal, in VASP, 2 runs (4 atoms): 20 to 116 s each on 16 vCPUs (AMD EPYC).", "PBEsol bands of a bulk crystal, in VASP (4 atoms): 2,964 s on 32 vCPUs (AMD EPYC).", "RPBE relaxation of a bulk crystal, in VASP, 2 runs (4 atoms): 23 to 119 s each on 16 vCPUs (AMD EPYC).", "RPBE bands of a bulk crystal, in VASP (4 atoms): 3,345 s on 32 vCPUs (AMD EPYC).", "PBEsol bands with spin–orbit coupling of a bulk crystal, in VASP (4 atoms): 20,873 s on 32 vCPUs (Intel Xeon).", "PBEsol relaxation of a wire, in VASP, which ended unfinished, 2 runs (24 atoms): 1,912 to 2,070 s each on 32 vCPUs (AMD EPYC).", "PBEsol relaxation of a wire, in VASP, 2 runs (24 atoms): 708 to 733 s each on 32 vCPUs (AMD EPYC, Intel Xeon).", "r²SCAN relaxation of a wire, in VASP, 2 runs (24 atoms): 1,422 to 3,459 s each on 32 vCPUs (Intel Xeon).", "r²SCAN single point of a wire, in VASP, 7 runs (24 atoms): 675 to 2,209 s each on 32 vCPUs (AMD EPYC, Intel Xeon).", "r²SCAN bands of a wire, in VASP (24 atoms): 3,677 s on 32 vCPUs (AMD EPYC).", "r²SCAN single point of a bulk crystal, in VASP (4 atoms): 220 s on 16 vCPUs (AMD EPYC).", "PBEsol bands of a wire, in VASP, 2 runs (24 atoms): 1,779 to 3,174 s each on 32 vCPUs (AMD EPYC).", "PBEsol single point of a wire, in VASP, 2 runs (24 atoms): 379 to 452 s each on 32 vCPUs (AMD EPYC, Intel Xeon).", "PBEsol single point of a bulk crystal, in VASP (4 atoms): 96 s on 16 vCPUs (Intel Xeon).", "RPBE bands of a wire, in VASP, 2 runs (24 atoms): 2,104 to 2,306 s each on 32 vCPUs (AMD EPYC, Intel Xeon).", "RPBE single point of a wire, in VASP, 2 runs (24 atoms): 371 to 413 s each on 32 vCPUs (AMD EPYC).", "RPBE single point of a bulk crystal, in VASP (4 atoms): 68 s on 16 vCPUs (AMD EPYC).", "r²SCAN relaxation and then bands of a wire, in VASP (24 atoms): 5,934 s on 32 vCPUs (AMD EPYC)."]}